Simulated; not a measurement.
{"formula": "Ca2Ni2In", "space_group": "C2/c", "property": "plasma frequency and Fermi velocity", "method": {"name": "r²SCAN", "program": "The DFT code and BoltzTraP2 26.3.1", "known_error": "In our tests on 28 metals, its plasma frequencies missed the measured ones by 13% in the median and were mostly too high, most of all in the magnets Fe and FeSn, at 1.7 and 2.6 times the measured."}, "notes": ["BoltzTraP2 interpolated the bands from 2076 irreducible k-points. The sums over the Fermi surface are at 300 K, without spin–orbit coupling. The plasma frequency is Drude's, unscreened. All electrons are taken to have one mean free path λ, which isn't calculated. Correlations that make electrons heavier are left out."], "values": {"plasma_frequency_eV": 2.76, "rms_fermi_velocity_1e5_m_per_s": 3.3, "resistivity_times_mean_free_path_1e-16_ohm_m2": 24.0, "lowest_plasma_frequency_eV": 2.36, "highest_plasma_frequency_eV": 3.34, "resistivity_times_mean_free_path_along_best_axis_1e-16_ohm_m2": 18.8, "resistivity_times_mean_free_path_along_worst_axis_1e-16_ohm_m2": 30.8}, "structure": {"cell": {"a": 9.669, "b": 5.672, "c": 7.815, "beta": 103.37}, "sites": [["Ca", "8f", 0.1477, 0.1405, 0.147], ["Ni", "8f", 0.1445, 0.3517, 0.5032], ["In", "4e", 0, 0.6282, 0.25]], "relaxed_in": "r²SCAN", "starting_structure": "a calculated one, made by putting other elements into a structure from the Materials Project or the Crystallography Open Database and relaxing it with the learned potential PET-OMat"}, "ground_state": {"method": "r²SCAN", "program": "dft", "energy_above_hull_meV_per_atom": 32, "magnetic_order": "none"}, "notes_on_the_results": {"notes": ["The plasma frequency is 3.34 eV at 4° from the normal to the ab plane, 2.48 at 4° from a and 2.36 along b, with a root mean square of 2.76. On their own k-mesh, these sums have 0.56 states per eV and atom at the Fermi level.", "The resistivity times λ is 18.8 × 10⁻¹⁶ Ω m² along c, 25.5 normal to the bc plane and 30.8 along b, with a harmonic mean of 24.0."]}, "run_times": {"this_property": ["r²SCAN single point with band energies, 8 runs (10 atoms, 240 k-points): from 12 s (bands at 113 k-points) to 31 s (bands at 320 k-points) on 16 vCPUs (AMD EPYC), summing to 3.1 min.", "BoltzTraP2, band interpolation and Boltzmann transport, 4 runs (10 atoms, 6 bands): from 4 s (113 irreducible k-points) to 27 s (2,076 irreducible k-points) on 4 vCPUs (Intel Xeon), summing to 42 s.", "Together these used 53 vCPU-minutes."]}}